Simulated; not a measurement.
{"step": "a step that breaks N7–H293 and N183–H294 and forms N9–Si221, N183–H293 and Si221–H294, which the search gave in place of N• + H₂ → N–H + H", "site": "a dangling bond on N, backed by two Si", "place": "1.8 Å into the amorphous Si₃N₄ from interface 2, the N face, (000-1), of Al₀.₂₅Ga₀.₇₅N under Si₃N₄", "stack": "Si₃N₄ on the polar faces of Al₀.₂₅Ga₀.₇₅N", "model": "The clean cell has 292 atoms and is 11.5 × 11.5 Å in the plane. It repeats 12 Å of Al₀.₂₅Ga₀.₇₅N and 11 Å of amorphous Si₃N₄, with no vacuum. In the plane the Al₀.₂₅Ga₀.₇₅N has r²SCAN's lattice constant of GaN (a = 3.184 Å). About a quarter of each plane's cations are Al, at random, but its band edges are an ordered alloy's. The film is one small network of about 3.0 g/cm³, which stands in for the glass. 10% of its atoms are H, which its band edges and permittivity leave out. Interface 1 has ten Ga–N and three Al–N bonds to the film. Interface 2 has seven N–Si bonds to the film, with three threefold N atoms left unbonded to it. Both faces' bonding was chosen by counting electrons, to fill every bond and to offset the crystal's polarisation. In r²SCAN the highest filled level, which lies mostly on N in the film, is 0.5 eV over the channel's valence edge. The cell has one twofold N atom, five fourfold N atoms and one fivefold Si atom. The cell has the bonds of a model of Si₃N₄ on the polar faces of GaN. That is one of 48 networks that were annealed by switching bonds under a model of springs, with 21 H atoms on chosen sorts of site. The learned potential PET-MAD relaxed the lowest, and r²SCAN chose among eight for a low energy, a clean gap, a small field in the channel and a usual density. The cell was aged until 47 anneals and pushes with PET-MAD proposed nothing that r²SCAN put 0.01 eV lower. r²SCAN then relaxed its atoms and its period. A real interface has many local structures, and this is only one.", "method": "Plane-wave PAW DFT in our DFT code, with waves that fade out about a cutoff of 510 eV and end at 561, the one k-point (¼, ¼, ¼) and 0.01 eV of Gaussian smearing. A model of springs sketched routes for this step, with its possible partners and the sides from which they meet. PET-MAD and another learned potential followed those, and proposed 3 routes. The meta-GGA r²SCAN took a single point at each one's top, and relaxed the ends of each, with all atoms free in a fixed lattice. It ran a climbing-image nudged elastic band of five inner images on 2 of them, and the one with about the lowest top is given, with a preference for the named bonds and for low ends. The screened hybrid HSE06 then relaxed that route's ends and band again. The values in the double range-separated hybrid HISS and the long-range corrected hybrid LC-ωPBE are single points on HSE06's structures. The values in r²SCAN+rVV10 and the GGA RPBE are single points on r²SCAN's structures. The periodic images of each stage's fitted dipole are removed by this study's own model of layered dielectrics. Every functional's start, top and end were solved with a search for lower electronic states. This is one step at one site of one model, and another mechanism can be lower. The energies have no vibrations, tunnelling or temperature.", "known_errors": "Against 10 measured activation energies of H₂'s reaction with dangling bonds and of the H's loss, with zero-point terms, HSE06 was 0.35 eV off on average (16% of their size). That missed our marks, but beat predicting no change between like cases. The others' mean misses were: HISS 0.36 eV (17%), r²SCAN 0.39 eV (18%). At the Si and Ge of a channel, its barriers counted from H₂ in the gas were on average 0.33 eV too low (21%), and its energies to free an H atom 0.48 eV too high (18%). Some of the measured barriers count from H₂ dissolved in the oxide, which could move that first error by 0.1 eV (6%) either way. Those are all in Si, SiGe, SiC or SiO₂, and no other material's, passivant's or step's energy was checked. In 162 cases drawn at random, a wider search from another seed found a top over 0.1 eV lower in r²SCAN for 11, by up to 1.05 eV (65% of its barrier). In 124 cases, VASP's r²SCAN barrier on the same structures differed by 0.01 eV on average (0.9%). A site alone was relaxed once from the clean stack's structure, with no search for lower forms. ", "notes": ["The path was begun for the named step, so a more direct one between these ends can be much lower.", "In HSE06 and r²SCAN the step between the relaxed ends differs from its name, as N7–H293 also breaks and H293–H294 is parted at both ends.", "In HSE06 and r²SCAN the H that is given off ends bonded to Si221, and not as a free atom.", "In HSE06 the path from the end has to climb at least 0.67 eV out of a well past the top, which is more than its barrier. So no rate is given that way.", "In HSE06 the path passes a well of at least 0.67 eV, so it is more than one step, and only one of its tops was climbed."], "conventions": "The reaction energy is the end's less the start's. Each is this route's own local minimum, with the reactants or the products side by side, and their lowest form can lie well under it. Atoms keep their numbers in the clean stack, but for added ones and the site's own H, which follow those, and z runs across the layers. Each near atom is given in one periodic image, so a bond may cross the cell's edge. An IAO charge is an atom's charge in our DFT code's intrinsic atomic orbitals.", "bonds_in_HSE06": {"broken": ["N7–H293", "N183–H294"], "formed": ["N9–Si221", "N183–H293", "Si221–H294"]}, "reverse_barrier_eV": {"HSE06": 0.25, "HISS": 0.27, "LC-ωPBE": 0.2, "r²SCAN": 0.32, "r²SCAN+rVV10": 0.31, "RPBE": 0.31}, "reaction_energy_between_the_separated_parts_eV": {"HSE06": -0.22, "HISS": -0.26, "LC-ωPBE": -0.33, "r²SCAN": 0.01, "r²SCAN+rVV10": -0.04, "RPBE": 0.16}, "agreement_of_the_functionals": {"spread_of_the_barrier": "0.49 eV, or 22% of HSE06's barrier", "all_give_the_reaction_energy_one_sign": true}, "paths": {"HSE06": {"distance_along_it_angstrom": [0.0, 1.15, 2.3, 3.69, 4.88, 6.01, 6.65], "uncorrected_energy_eV": [0.0, 0.43, 0.6, 1.75, 1.08, 2.22, 1.97], "lengths_angstrom": {"N7–H293": [1.02, 1.02, 1.02, 1.15, 2.31, 2.37, 2.44], "N9–Si221": [2.38, 3.19, 2.02, 2.01, 1.97, 1.94, 1.96], "N183–H293": [2.87, 2.86, 2.87, 1.73, 1.03, 1.03, 1.03], "N183–H294": [1.02, 1.02, 1.02, 1.03, 1.02, 1.38, 1.97], "Si221–H294": [2.36, 2.2, 2.22, 2.38, 2.53, 1.7, 1.56], "H293–H294": [2.43, 2.18, 2.25, 1.92, 1.56, 1.67, 1.95]}}, "r²SCAN": {"distance_along_it_angstrom": [0.0, 1.11, 2.03, 3.22, 5.01, 6.05, 6.74], "uncorrected_energy_eV": [0.0, 0.6, 0.5, 0.7, 1.07, 2.12, 1.81], "lengths_angstrom": {"N7–H293": [1.02, 1.02, 1.02, 1.03, 2.34, 2.35, 2.43], "N9–Si221": [2.35, 2.03, 3.0, 2.03, 1.97, 1.95, 1.98], "N183–H293": [2.86, 2.86, 2.86, 2.65, 1.03, 1.03, 1.03], "N183–H294": [1.03, 1.02, 1.03, 1.03, 1.02, 1.37, 2.0], "Si221–H294": [2.37, 2.23, 2.21, 2.25, 2.51, 1.72, 1.57], "H293–H294": [2.41, 2.28, 2.18, 2.22, 1.56, 1.67, 1.98]}}}, "hydrogen's_vibrations_in_r²SCAN": {"moving_atoms_with_all_others_held": ["H293", "H294"], "harmonic_modes_per_cm": {"start": [508, 921, 948, 1168, 3209, 3307], "top": ["1135i", 542, 1076, 1379, 1432, 3157], "end": [523, 724, 958, 1301, 1639, 3155], "H₂ in the gas": [4437]}, "zero_point_energy_to_add_eV": {"barrier": {"H": -0.153, "D": -0.109}, "reverse_barrier": {"H": -0.044, "D": -0.031}, "reaction_energy": {"H": -0.109, "D": -0.077}}}, "electrons_in_HSE06": {"gap of Al₀.₂₅Ga₀.₇₅N, eV": 3.72, "start": {"iao_charges": {"H293": 0.31, "H294": 0.3, "N183": -1.0}, "hirshfeld_spins": {"Si221": 0.46, "N9": 0.12, "N251": 0.09}, "localised orbitals over the valence edge of Al₀.₂₅Ga₀.₇₅N": [{"eV": 2.6, "spin": "up", "filling": 1.0, "largest_shares": {"Si221": 0.41, "N9": 0.15, "N251": 0.1}}]}, "top": {"iao_charges": {"H293": 0.3, "H294": 0.12, "N183": -0.88}, "hirshfeld_spins": {"N183": 0.29, "Si221": 0.24, "H294": 0.16, "Si204": 0.06}, "localised orbitals over the valence edge of Al₀.₂₅Ga₀.₇₅N": [{"eV": 1.84, "spin": "up", "filling": 1.0, "largest_shares": {"H294": 0.28, "N183": 0.23, "Si221": 0.12, "N244": 0.07}}, {"eV": 4.24, "spin": "down", "filling": 0.0, "largest_shares": {"H294": 0.24, "N183": 0.19, "Si221": 0.13, "Si204": 0.06}}]}, "end": {"iao_charges": {"H293": 0.31, "H294": -0.07, "N183": -0.74}, "hirshfeld_spins": {"N183": 0.51, "H294": 0.14, "Si221": 0.09}, "localised orbitals over the valence edge of Al₀.₂₅Ga₀.₇₅N": [{"eV": 2.32, "spin": "down", "filling": 0.0, "largest_shares": {"N183": 0.43, "H294": 0.2}}]}}, "ends_in_HSE06": {"start": [{"atom": "H293", "bonds_angstrom": {"N7": 1.02}}, {"atom": "H294", "bonds_angstrom": {"N183": 1.025}}, {"atom": "N183", "bonds_angstrom": {"H294": 1.025, "Si204": 1.798, "Si221": 1.808}, "bond_angles_degrees": [105.8, 110.1, 143.0]}], "end": [{"atom": "H293", "bonds_angstrom": {"N183": 1.029}}, {"atom": "H294", "bonds_angstrom": {"Si221": 1.558}}, {"atom": "N183", "bonds_angstrom": {"H293": 1.029, "Si204": 1.816, "Si221": 1.96}, "bond_angles_degrees": [93.7, 103.5, 162.0]}]}, "near_atoms_in_HSE06_angstrom": {"start": {"H294": [-0.61, -0.33, 0.13], "N183": [0.1, -0.98, 0.48], "H293": [-1.74, 0.5, 2.12], "Si221": [1.65, -0.1, 0.78], "N235": [-1.89, 1.23, -1.23], "N251": [2.7, -0.21, -0.76], "N244": [1.77, 1.75, 0.9], "Si204": [-0.61, -2.62, 0.3], "N179": [1.28, 0.98, -2.67], "N282": [1.11, -2.02, -2.22], "N9": [1.44, -0.24, 3.15], "Si189": [-1.21, 2.82, -1.18], "N248": [-1.0, 3.06, 0.58], "Si219": [0.63, 3.12, 1.21], "Si223": [-2.43, 0.05, -2.47], "N237": [-1.22, -2.95, -1.3], "N7": [-1.7, 0.53, 3.14], "H161": [-0.85, -2.59, 2.36], "Ga25": [0.16, 1.04, 3.65], "N263": [-2.35, -2.57, 0.78], "N173": [0.32, -3.98, 0.72], "N14": [-0.75, -2.51, 3.36], "Al30": [1.02, -1.94, 3.76], "N249": [-4.24, -0.3, 0.85], "Ga19": [-2.15, -1.25, 3.78], "N259": [-3.83, 2.38, 0.79], "Ga20": [-3.05, 1.79, 3.74]}, "top, those over 0.1 Å from the start": {"H294": [0.0, 0.0, 0.0], "N183": [-0.02, -1.19, 0.69], "H293": [-0.69, -0.74, 1.33], "Si221": [1.46, 0.14, 0.87], "N251": [2.64, -0.27, -0.49], "N244": [1.89, 1.89, 0.94], "Si204": [-0.76, -2.82, 0.33], "N179": [1.32, 0.97, -2.52], "N282": [1.05, -2.03, -2.1], "N9": [1.55, -0.2, 2.78], "Ga25": [0.12, 1.06, 3.56], "N263": [-2.46, -2.7, 0.79], "N173": [0.18, -4.14, 0.74], "Al30": [1.07, -1.92, 3.63], "Ga20": [-2.93, 1.73, 3.7]}, "end, those over 0.1 Å from the start": {"H294": [0.1, 0.51, 0.12], "N183": [0.13, -1.34, 0.8], "H293": [-0.56, -0.83, 1.37], "Si221": [1.43, 0.13, 0.84], "N251": [2.64, -0.27, -0.5], "N244": [1.9, 1.88, 0.94], "Si204": [-0.75, -2.86, 0.33], "N179": [1.32, 0.97, -2.53], "N282": [1.05, -2.03, -2.11], "N9": [1.53, -0.19, 2.78], "Ga25": [0.11, 1.06, 3.56], "N263": [-2.44, -2.68, 0.79], "N173": [0.15, -4.19, 0.75], "Al30": [1.05, -1.92, 3.61], "Ga20": [-2.94, 1.73, 3.7]}}, "other_routes_in_r²SCAN": ["Its top lies 0.17 eV over the given one's, and in it N7–H293 also breaks and H293–H294 doesn't change as named."], "run_times": ["r²SCAN relaxation in our DFT code (292 atoms): 58 s on 16 vCPUs (AMD EPYC).", "r²SCAN single point with a search for lower states in our DFT code, 5 runs (291 to 293 atoms): 137 to 274 s each on 16 vCPUs (AMD EPYC, Intel Xeon).", "sketches of the reaction's routes from a model of springs: 6 s on 2 vCPUs (AMD EPYC).", "searches for saddles and their ends with a learned potential, and not DFT (293 atoms): 41 s on one shared H100.", "r²SCAN single point in our DFT code, 3 runs (293 atoms): 101 to 110 s each on 16 vCPUs (Intel Xeon).", "r²SCAN relaxation of a reaction's end in our DFT code, 7 runs (291 to 293 atoms): 194 to 832 s each on 16 vCPUs (AMD EPYC, Intel Xeon).", "search of the reaction's routes with the learned potential PET-MAD (293 atoms): 1,413 s on 16 vCPUs (AMD EPYC).", "r²SCAN elastic band in our DFT code, 2 runs (293 atoms): 3,217 to 5,161 s each on 32 vCPUs (Intel Xeon).", "HSE06 relaxation in our DFT code (292 atoms): 342 s on 16 vCPUs (AMD EPYC).", "HSE06 single point with a search for lower states in our DFT code, 5 runs (291 to 293 atoms): 37 to 51 s each on one H200.", "HSE06 relaxation of a reaction's end in our DFT code, 3 runs (291 to 293 atoms): 21 to 34 s each on one H200.", "HSE06 elastic band in our DFT code (293 atoms): 275 s on one H200.", "HISS single point with a search for lower states in our DFT code, 5 runs (291 to 293 atoms): 57 to 83 s each on one H200.", "RPBE single point with a search for lower states in our DFT code, 5 runs (291 to 293 atoms): 109 to 183 s each on 16 vCPUs (AMD EPYC, Intel Xeon).", "r²SCAN+rVV10 single point with a search for lower states in our DFT code, 5 runs (291 to 293 atoms): 176 to 292 s each on 16 vCPUs (AMD EPYC, Intel Xeon).", "LC-ωPBE single point with a search for lower states in our DFT code, 5 runs (291 to 293 atoms): 80 to 125 s each on one H200.", "r²SCAN displacements of hydrogen in our DFT code, 3 runs (293 atoms): 579 to 717 s each on 16 vCPUs (AMD EPYC)."]}